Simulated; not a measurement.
{"formula": "Ag2ScInSe4", "space_group": "I-4", "property": "lattice thermal conductivity", "of": {"temperature_K": 300}, "method": {"name": "the phonons' Boltzmann equation with three-phonon, four-phonon and isotope scattering, and wave-like tunnelling between branches, on forces from r²SCAN+rVV10", "program": "The DFT code, phono3py 4.13 and FourPhonon 1.3, with our own scripts for the force constants", "known_error": "In our tests near 300 K, some in PBEsol, crystals that were too anharmonic for this method or had imaginary modes came out at 0.3 to 4 times the measured value."}, "notes": ["The crystal is taken as perfectly ordered, and any mixing of its elements on one kind of site, as in a solid solution, would usually lower the conductivity, and greatly if their masses differ widely.", "An element's sites are numbered in the order in which the structure lists them.", "Wavevectors q are in the reciprocal axes of the conventional cell.", "The remaining notes are on the crystal's structure and ground state.", "r²SCAN+rVV10 puts Cu's and Ag's filled d levels too high, so such a compound's gap is typically 0.6 to 1.1 eV too narrow, and can close."], "caution": "Some of these results are doubtful; see the notes after them.", "structure": {"cell": {"a": 6.064, "c": 11.917}, "sites": [["Ag", "2a", 0, 0, 0], ["Ag", "2c", 0, 0.5, 0.25], ["Sc", "2b", 0, 0, 0.5], ["In", "2d", 0, 0.5, 0.75], ["Se", "8g", 0.241, 0.2488, 0.624]], "relaxed_in": "r²SCAN+rVV10", "starting_structure": "a calculated one from the Alexandria database"}, "values": {"conductivity_W_per_m_K": null}, "ground_state": {"method": "r²SCAN+rVV10", "program": "dft", "energy_above_hull_meV_per_atom": 99, "magnetic_order": "none"}, "notes_on_the_results": {"notes": ["The conductivity isn't settled, since at 300 K the calculated widths of its phonons are on average 10.5% of their frequencies, and we trust this perturbation theory only up to 8%. Without four-phonon scattering, whose calculated rates are unsure once they are so high, the mean width would be 5.6%. The fitted force constants give no imaginary phonon.", "The solution itself came to 0.37 W/(m K), as a mean over directions. That and the figures below may be far off, and count as no values. In our tests, crystals that were too anharmonic mostly came out at 0.4 to 0.9 times their measured conductivities, but CuI at 4 times. The force constants were fitted to the forces in 178 randomly displaced supercells, with Born charges found by perturbation theory with r²SCAN.", "By direction, the solution came to 0.37 W/(m K) in the plane of a and b, and 0.35 along c.", "The heat capacity is 1.45 MJ/(m³ K). In displacements as large as classical thermal motion's, the cubic forces are 24% of the harmonic ones. The strongest bonds set that figure, which says little of a loosely held atom. Over all the modes, most of which carry little heat, the phonons' widths are on average 10.5% of their frequencies, and would be 5.6% without four-phonon scattering. Four-phonon collisions make 41% of the scattering of those that carry the heat.", "Half of the heat is carried by phonons below 27 cm⁻¹, and nine tenths below 91, in a spectrum that reaches 299 and whose widest gap runs from 224 to 274. Half is carried by free paths of over 2.4 nm, in modes that hold 1.3% of the heat capacity. Half is carried by phonons that are faster than 1.2 km/s, and half by those that live longer than 1.9 ps. These medians follow whichever modes still carry the heat, so more scattering can raise them.", "By frequency, in steps of 20 cm⁻¹ from zero, the shares of the heat are 37, 23, 10, 12, 9, 3 and 0%, with 5% above 140. By branch, counted from the lowest at each wavevector, the first 6 carry 21, 13, 6, 4, 18 and 3%, and the other 18 together 36%.", "These are the 8 modes with the largest shares of the heat on this mesh of 1,210 wavevectors, each with its number of equivalent wavevectors, its frequency, speed and lifetime, and their joint share: branch 1 at q = (1/11, 0, 0), ×4, 6 cm⁻¹, 1.2 km/s, 67 ps, 4.7%; branch 5 at q = (1/11, 0, 1/5), ×8, 27 cm⁻¹, 3.0 km/s, 5.1 ps, 4.3%; branch 5 at q = (0, 0, 1/5), ×2, 19 cm⁻¹, 3.3 km/s, 13 ps, 4.0%; branch 2 at q = (1/11, 0, 0), ×4, 7 cm⁻¹, 1.4 km/s, 41 ps, 3.8%; branch 5 at q = (1/11, 1/11, 0), ×4, 25 cm⁻¹, 3.3 km/s, 7.6 ps, 3.5%; branch 1 at q = (1/11, 0, 1/5), ×8, 7 cm⁻¹, 0.95 km/s, 31 ps, 2.5%; branch 2 at q = (1/11, 1/11, 0), ×4, 13 cm⁻¹, 1.6 km/s, 20 ps, 2.1%; branch 1 at q = (1/11, 1/11, 0), ×4, 7 cm⁻¹, 0.94 km/s, 49 ps, 1.9%. The modes nearest Γ also stand for the longer waves that the mesh misses, so their shares, and those of the lowest frequencies, depend on the mesh. The four-phonon rates are sampled at random, so the lifetime and share of a mode that is scattered mostly that way can be far off.", "It would be 70% higher without four-phonon scattering, the same with one isotope of each element, and the same by relaxation times, which treat every collision as resisting the flow. Tunnelling between modes gives 39% of it, or 0.14 W/(m K), which is left out of the shares of the heat above. Our own correction for the longest sound waves, which phono3py's mesh samples poorly, gives 7% of the conductivity. In grains of 100 nm, whose walls scatter every phonon, it is 0.34 W/(m K), or 92% as much. That includes 0.14 W/(m K) of tunnelling, which was calculated again with the walls' scattering added to the modes' widths. Of the heat in those grains, tunnelling aside, half is carried below 33 cm⁻¹ and nine tenths below 96, and the lowest three branches carry 36%. With tunnelling, the conductivity within such a grain is 0.34 W/(m K) along a, 0.34 along b and 0.33 along c. Tunnelling isn't calculated again for the mean values without four-phonon scattering and with one isotope of each element, but is held at 0.14 W/(m K).", "By the fitted force constants, the lowest optical mode at Γ is 19 cm⁻¹, moving the atoms mostly perpendicular to c, with 64% of its kinetic energy on Ag (32% on Ag1 and 32% on Ag2) and 31% on Se; and the lowest mode of the waves that double the cell, at q = (1/2, 1/2, 0), is 15 cm⁻¹, with 64% of its kinetic energy on Ag (34% on Ag1 and 29% on Ag2) and 32% on Se. Under 40 cm⁻¹ the fit can be off by tens of cm⁻¹, and can hide a weak instability. A mode can be low because its atoms are heavy, so these shares needn't show which atom is held most loosely.", "At 300 K its phonons are strongly damped. Heat then also shifts their frequencies, which is left out, and can change the value by a third or more.", "A separate calculation of its harmonic spectrum, by frozen waves, found no imaginary mode at its own wavevectors."]}, "run_times": {"this_property": ["Drawing of randomly displaced supercells: 1 s on 4 vCPUs (AMD EPYC).", "r²SCAN+rVV10 single point, 162 runs: from 5 s (24 atoms, 12 k-points) to 42 s (40 atoms, 16 k-points) on 16 vCPUs, summing to 43 min.", "r²SCAN+rVV10 single point, 20 runs (24 atoms, 9 k-points): 19 to 23 s each on 4 vCPUs (Intel Xeon), summing to 6.8 min.", "r²SCAN DFPT permittivity and Born charges with their ground state (8 atoms, 75 k-points, further k-points of its own for the field's response): 35 s on 16 vCPUs (Intel Xeon).", "phono3py and FourPhonon, phonon Boltzmann transport with three-phonon scattering and randomly sampled four-phonon processes, after a fit of force constants to given forces (8 atoms, 1,210 three-phonon q-points): 2.5 min on 16 vCPUs (AMD EPYC).", "Together these used 13 vCPU-hours."]}}